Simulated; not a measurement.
{"formula": "TiSnO3", "space_group": "I4/m", "property": "band gap", "method": {"name": "HSE06, without phonons or spin–orbit coupling, but for the values that name the coupling", "program": "dft", "known_error": "In our tests on 25 oxides of early transition metals to which it gave 2 to 4 eV, HSE06 missed the measured gap, mostly an edge of absorption, by 0.4 eV on average, and was usually too wide."}, "notes": ["The change that spin–orbit coupling makes to the gap is from HSE06 made self-consistent with it.", "Coordinates of k are in the reciprocal axes of the conventional cell."], "structure": {"cell": {"a": 12.272, "c": 3.739}, "sites": [["Ti", "8h", 0.0366, 0.3563, 0], ["Sn", "8h", 0.3261, 0.3611, 0], ["O", "8h", 0.0541, 0.7581, 0], ["O", "8h", 0.1055, 0.5233, 0], ["O", "8h", 0.1697, 0.2898, 0]], "relaxed_in": "r²SCAN+rVV10", "starting_structure": "a guess, made by putting other elements into another crystal's structure, and relaxing or resizing it with learned potentials"}, "values": {"band_gap_eV": 2.16, "gap_type": "direct", "valence_top_at": "zone-boundary point k = (1, 0, 0)", "conduction_bottom_at": "zone-boundary point k = (1, 0, 0)", "least_direct_gap_eV": 2.16, "band_gap_with_spin_orbit_eV": 2.15, "least_direct_gap_with_spin_orbit_eV": 2.15}, "measured": ["Measured on TiSnO3 (R-3): band gap 1.82 eV (powder, diffuse reflectance)."], "ground_state": {"method": "r²SCAN+rVV10", "program": "dft", "energy_above_hull_meV_per_atom": 55, "band_gap_eV": 1.42, "band_gap_with_spin_orbit_eV": 1.41, "magnetic_order": "none"}, "notes_on_the_results": {"notes": ["The remaining notes are on the crystal's structure and ground state.", "Another structure of this formula, one from the Materials Project in space group R-3, lies 28 meV per atom below the crystal."]}, "run_times": {"this_property": ["HSE06 single point with band energies (20 atoms, 81 k-points, bands at 6 k-points): 81 s on 16 vCPUs (AMD EPYC).", "HSE06 single point (20 atoms, 24 k-points): 18 s on 16 vCPUs (AMD EPYC).", "HSE06+SOC single point (20 atoms, 24 k-points): 2.2 min on 16 vCPUs (AMD EPYC).", "Together these used 62 vCPU-minutes."]}}